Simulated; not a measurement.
{"formula": "LaNi8P5", "space_group": "Pmmn", "property": "relaxed structure and formation energy", "method": {"name": "r²SCAN", "program": "dft", "known_error": "On compounds other than oxides and halides in our tests, it missed measured formation enthalpies by 0.06 eV per atom and volumes by 1.6% on average. Its competing phases and elements may have used any of our builds. Put on one zero, their energies agreed within 0.13 meV per atom in nine of ten, but about one magnetic run in fifty ended in another state."}, "notes": ["A learned potential took the relaxation's first steps, and DFT finished it. No distortion of lower symmetry was looked for, except any that an order of spins or orbitals brings, so the crystal may be unstable against one.", "The hull is built from a list of measured and predicted phases of these elements, in the same method. Most of those were relaxed by a learned potential and then loosely by DFT, which in a few left the potential's cell as it was.", "In our tests the cohesive energies of 22 transition metals missed by 0.4 eV per atom on average, and a compound carries its elements' errors in proportion.", "The states at the Fermi level are averaged over about 0.1 eV.", "A label such as Ni1 counts that element's sites, in the structure's order.", "The formation energy is relative to double hcp La, ferromagnetic fcc Ni and black P (measured enthalpies usually start from red P or else from white P, which lies higher).", "Our list of phases has no other structure of this formula, so none was compared."], "structure": {"origin_choice": 2, "cell": {"a": 3.628, "b": 10.36, "c": 9.374}, "sites": [["La", "2a", 0.25, 0.25, 0.1726], ["Ni", "2a", 0.25, 0.25, 0.8361], ["Ni", "2b", 0.25, 0.75, 0.5406], ["Ni", "4e", 0.25, 0.0093, 0.8925], ["Ni", "4e", 0.25, 0.079, 0.4735], ["Ni", "4e", 0.25, 0.608, 0.3018], ["P", "2a", 0.25, 0.25, 0.6068], ["P", "4e", 0.25, 0.5594, 0.6675], ["P", "4e", 0.25, 0.6336, 0.0653]], "relaxed_in": "r²SCAN", "before_relaxation": {"source": "a guess, made by putting other elements into another crystal's structure, and relaxing or resizing it with learned potentials", "space_group": "Pmmn", "origin_choice": 2, "cell": {"a": 3.633, "b": 10.312, "c": 9.394}, "sites": [["La", "2a", 0.25, 0.25, 0.1704], ["Ni", "2a", 0.25, 0.25, 0.8367], ["Ni", "2b", 0.25, 0.75, 0.5418], ["Ni", "4e", 0.25, 0.0069, 0.8898], ["Ni", "4e", 0.25, 0.0791, 0.4757], ["Ni", "4e", 0.25, 0.6069, 0.3015], ["P", "2a", 0.25, 0.25, 0.6073], ["P", "4e", 0.25, 0.5601, 0.6655], ["P", "4e", 0.25, 0.632, 0.0661]]}}, "values": {"formation_energy_eV_per_atom": -0.705, "energy_above_hull_meV_per_atom": 33, "cohesive_energy_eV_per_atom": 4.85, "band_gap_eV": 0.0, "states_at_fermi_level_per_eV_per_atom": 0.55, "unenhanced_sommerfeld_coefficient_mJ_per_K2_per_mol_of_atoms": 1.29, "density_g_per_cm3": 7.19, "volume_Å3_per_atom": 12.58, "magnetic_order": "none", "dimensions_of_bonding": 3, "is_polar": false, "nearest_neighbours_Å": {"Ni–P": 2.15, "La–P": 3.07}, "neighbours": {"La": "8 P (4 at 3.07 and 4 at 3.12 Å), 11 Ni at 3.15 to 3.62 Å and 2 La at 3.63 Å [distorted LaP₈ cube]", "Ni1": "5 P (1 at 2.15 and 4 at 2.37 Å), 6 Ni (2 at 2.55 and 4 at 2.67 Å) and 1 La at 3.15 Å", "Ni2": "4 P (2 at 2.28 and 2 at 2.30 Å), 6 Ni (4 at 2.54 and 2 at 2.68 Å) and 2 La at 3.24 Å [NiP₄ tetrahedron, angles 105 to 118°]", "Ni3": "4 P (1 at 2.19, 1 at 2.23 and 2 at 2.26 Å), 5 Ni (1 at 2.55, 2 at 2.72 and 2 at 2.77 Å) and 2 La at 3.30 Å [NiP₄ tetrahedron, angles 105 to 119°]", "Ni4": "4 P (1 at 2.17, 2 at 2.25 and 1 at 2.32 Å), 7 Ni at 2.49 to 2.80 Å and 1 La at 3.33 Å [NiP₄ tetrahedron, angles 93 to 114°]", "Ni5": "5 P (1 at 2.23, 2 at 2.49 and 2 at 2.53 Å) and 8 Ni at 2.52 to 2.80 Å", "P1": "9 Ni at 2.15 to 2.49 Å", "P2": "7 Ni at 2.23 to 2.53 Å and 2 La at 3.07 Å", "P3": "6 Ni at 2.19 to 2.37 Å, 1 P at 2.41 Å and 2 La at 3.12 Å"}, "lowest_mixture_of_other_formulas": [{"formula": "LaNi5P3", "space_group": "Cmcm", "share_of_atoms": 0.643, "formation_energy_eV_per_atom": -0.864, "structure_is_from": "the Materials Project"}, {"formula": "Ni5P4", "space_group": "P6_3mc", "share_of_atoms": 0.214, "formation_energy_eV_per_atom": -0.504, "structure_is_from": "the Materials Project"}, {"formula": "Ni2P", "space_group": "Fm-3m", "share_of_atoms": 0.143, "formation_energy_eV_per_atom": -0.524, "structure_is_from": "Alexandria"}], "energy_above_that_mixture_meV_per_atom": 33}, "notes_on_the_results": {"notes": ["Through its 8 P, La shares faces with 2 La and 1 Ni, edges with 14 Ni, and corners with 20 Ni. Through its 4 to 5 P, each Ni shares a face with 0 to 1 La, edges with 1 to 3 La and 5 to 11 Ni, and corners with 0 to 4 La and 11 to 16 Ni (Ni–P–Ni 97 to 147°).", "The Ni₂P in the mixture lies 33 meV per atom below a measured form, which is in space group P-62m (COD 1537576).", "The relaxed crystal is itself among the listed phases, one built by analogy with a form of LaCo₈P₅.", "No lower state came from starting with parallel or opposed spins."]}, "run_times": {"relaxation_and_ground_state": ["The learned potential PET-OMat, first guess at the structure, which DFT may not use (28 atoms): 9 s on 4 vCPUs (Intel Xeon).", "r²SCAN single point (28 atoms, 32 k-points, spin-polarised): 79 s on 4 vCPUs (Intel Xeon).", "r²SCAN single point, 16 runs: from 11 s (28 atoms, 96 k-points, light settings) to 69 s (28 atoms, 96 k-points, spin-polarised, light settings) on 16 vCPUs (Intel Xeon), summing to 6.6 min.", "r²SCAN relaxation (28 atoms, 108 k-points, 5 steps): 19 s on 16 vCPUs (Intel Xeon).", "r²SCAN single point with band energies (28 atoms, 144 k-points, bands at 143 k-points): 40 s on 16 vCPUs (Intel Xeon).", "Together these used 2.1 vCPU-hours."]}}